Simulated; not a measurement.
{"material": "amorphous Ga₂₉In₂₉Sn₂₉Zn₁₃ oxide", "nominal_atomic_percent": {"Ga": 11.24, "In": 11.24, "O": 61.24, "Sn": 11.24, "Zn": 5.04}, "how_its_cells_were_made": "The learned potential PET-MAD-S 1.6 cooled 6 melts of about 98 atoms (starting temperature 3400 to 4200 K) at 76 to 93 K/ps, with its pressure corrected to DFT's, to 45% of their starting temperature, and then to 300 K in a few ps. VASP, in r²SCAN+rVV10 without spin, then relaxed each glass's atoms and volume at 0 K. Springs kept the hot anions from pairing. So fast a quench leaves more disorder than a real glass has, and the composition may really crystallise or unmix.", "cells": 6, "density": {"method": "The volume that VASP's r²SCAN+rVV10 gave after the learned potential's quench.", "known_error": "It was 4% from the measured density (root mean square) in 45 oxide glasses and dense films.", "g_per_cm3": 6.3}, "thermal_conductivity": {"method": "Calculated by the harmonic theory of Allen and Feldman, in r²SCAN+rVV10 without spin, by our plane-wave PAW DFT code. That relaxed each cell's atoms again at its volume, to 0.003 eV/Å, and found its force constants by perturbation theory, at 500 eV and Γ. They were interpolated to 4×4×4 wavevectors, with the long-ranged forces of the Born charges. A mode's diffusivity sums its couplings to the others by the heat flux, and we gave that sum's delta function a Gaussian's standard deviation of 1 to 1.1 meV, which is four spacings of the lower half of the modes. The modes have Bose–Einstein statistics, and the structure is frozen at every temperature. Anharmonicity, the long free paths of sound waves, any electrons' heat and a film's interfaces are left out.", "known_error": "It usually reads low, and it failed its check on films. For about 55 bulk oxide glasses at room temperature, it gave a median 0.8 of the measured value, and 0.65 to 1.1 for eight in ten. About a quarter of those were measured as diffusivities, which we multiplied by our own heat capacities. For 19 oxide and nitride films the median was 0.8 too, but that range was 0.5 to 1.6, and it predicted the changes between one laboratory's films no better than assuming none. In–Zn and In–Ga–Zn oxides read 0.45 to 0.75, and no oxide of Hf or Zr could be checked. Other temperatures are nearly unchecked, and the cold values can be much lower still, as Si₃N₄'s was at 100 K.", "numerical_tests": "In tests on three to fourteen oxide cells each, other k-points, a higher cutoff or HSE06 moved the value at 300 K by under 2%. Twice the atoms moved Al₂O₃'s by 2%, and SiO₂'s by −1 ± 8%. VASP's force constants, with our own sum, agreed within 3% in two cells.", "cautions": ["Some of these results are doubtful; see the notes after them."], "at_300_k_w_per_m_k": 0.816, "its_standard_error_over_the_cells": 0.02, "by_cell_at_300_k_w_per_m_k": {"1": 0.803, "2": 0.72, "3": 0.833, "4": 0.849, "5": 0.841, "6": 0.848}, "thermal_diffusivity_at_300_k_mm2_per_s": 0.319, "by_temperature_w_per_m_k": {"100 K": 0.454, "150 K": 0.6, "200 K": 0.699, "250 K": 0.768, "300 K": 0.816, "400 K": 0.874, "500 K": 0.906, "600 K": 0.925}, "notes_on_the_results": {"cautions": ["In cell 1, some interpolated modes away from Γ are imaginary, and are left out."]}}, "minimum_thermal_conductivity": {"method": "Cahill and Pohl's formula, for comparison, with the speeds of sound from Voigt's averages of VASP's r²SCAN+rVV10 elastic constants. For those a learned potential proposed how the ions follow a strain.", "known_error": "For about 75 oxides and nitrides, the value at 300 K was a median 1.0 times the measured one, and 0.7 to 1.6 for eight in ten. Such cells' Young's moduli average about a fifth under the measured ones, so the speeds are probably a tenth low.", "longitudinal_and_transverse_speeds_km_per_s": [5.2, 2.63], "at_300_k_w_per_m_k": 0.96, "at_high_temperature_w_per_m_k": 1.1}, "thermodynamics": {"method": "Our harmonic sums over the same r²SCAN+rVV10 modes of our DFT code, at constant volume.", "known_error": "They weren't checked against measurements. They leave out anharmonicity, expansion, the glass transition and the configurational entropy.", "heat_capacity_j_per_g_k": {"100 K": 0.176, "150 K": 0.259, "200 K": 0.323, "250 K": 0.371, "300 K": 0.406, "400 K": 0.45, "500 K": 0.475, "600 K": 0.49}, "vibrational_entropy_at_300_k_j_per_k_and_mole_of_atoms": 20.8, "zero_point_energy_mev_per_atom": 65.7}, "vibrations": {"method": "Our sums over the same harmonic r²SCAN+rVV10 modes and Allen–Feldman diffusivities of our DFT code, with the cells pooled. A participation ratio is 1 where all atoms share a mode's energy equally.", "known_error": "They weren't checked against measurements. In four cells of various glasses, VASP's wavenumbers agreed within about 5 cm⁻¹ (root mean square). So small a cell describes the lowest band poorly, and overstates a localised mode's participation ratio.", "columns": ["per cent of the modes", "their mean diffusivity in mm²/s", "per cent of the conductivity at 300 K", "their mean participation ratio at Γ", "per cent of the infrared intensity at Γ, by the Born charges of every cell"], "by_wavenumber_per_cm": {"0 to 50": [1.7, 0.92, 6.3, 0.19, 0.2], "50 to 100": [8.1, 0.493, 16.2, 0.27, 1.2], "100 to 150": [11.0, 0.413, 18.1, 0.32, 2.2], "150 to 200": [9.9, 0.391, 14.9, 0.38, 4.6], "200 to 250": [9.0, 0.315, 10.6, 0.39, 5.1], "250 to 300": [8.0, 0.252, 7.1, 0.38, 8.4], "300 to 350": [6.7, 0.211, 4.8, 0.33, 9.3], "350 to 400": [5.6, 0.211, 3.7, 0.25, 12.2], "400 to 450": [5.9, 0.227, 3.9, 0.24, 10.9], "450 to 500": [6.1, 0.233, 3.8, 0.25, 12.8], "500 to 550": [6.0, 0.233, 3.5, 0.25, 9.4], "550 to 600": [5.7, 0.229, 2.9, 0.23, 7.4], "600 to 650": [5.1, 0.19, 2.0, 0.2, 5.7], "650 to 700": [4.6, 0.157, 1.3, 0.16, 4.5], "700 to 750": [3.8, 0.118, 0.7, 0.1, 3.7], "750 to 800": [2.3, 0.062, 0.2, 0.06, 1.7], "800 to 850": [0.6, 0.021, 0.0, 0.03, 0.4], "900 to 950": [0.1, 0.001, 0.0, 0.02, 0.0]}}, "dielectric_response": {"method": "Perturbation theory in r²SCAN+rVV10 by our DFT code, on a shifted 2×2×2 mesh, with the ions' part from the harmonic modes at Γ. One soft mode can dominate that part in a cell, so these are medians over every cell.", "known_error": "These weren't themselves checked against measurements. In 356 oxide cells both constants were a median 2% above those of a method in VASP, whose static constant erred by about 25% against measured oxides. That one was 1.6 to 1.8 times too high for five of nine films with much La or Zr, and only 0.4 to 0.6 of the four highest measured constants, those of Nb₂O₅, SrTa₂O₆, LaLuO₃ and a bismuth borate.", "electronic_dielectric_constant": 4.21, "static_dielectric_constant": 15.3, "mean_born_charges_e": {"Ga": 3.03, "In": 3.33, "O": -2.09, "Sn": 4.02, "Zn": 2.19}}, "run_times": ["r²SCAN+rVV10 relaxation, perturbation theory with a field and Allen–Feldman sums in our DFT code, 6 runs (98 atoms): 496 to 659 s each on 16 vCPUs (AMD EPYC)."]}